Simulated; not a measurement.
{"formula": "UZr2F11", "space_group": "Ibam", "property": "refractive index and optical absorption", "method": {"name": "r²SCAN+U by independent particles, moved to HSE06's gap, without excitons, local fields, phonons or spin–orbit coupling", "program": "dft", "known_error": "We have no test on magnets, and in our tests on 54 other crystals with direct gaps over 1.2 eV, it missed the refractive index measured below the gap by 3% on average."}, "notes": ["In a magnet one shift for all transitions is crude, and those within an ion's own shell, which colour many such crystals, are missing. With uranium, spin–orbit coupling could lower the edge by anything from almost nothing to about 1.2 eV, and no value from this spectrum is corrected for that. If p, d or f levels of uranium form a band edge, spin–orbit coupling mixes them, which can brighten a weak or forbidden transition, though not one that parity forbids, and can shrink the spread between polarisations. r²SCAN+U misplaces the f levels of uranium, so the transitions from or to them are unreliable.", "Spin–orbit coupling, which is left out, splits a partly filled f shell, and may change the gap and this spectrum markedly.", "The onsets share the error of HSE06's gap. We have no test on such magnets, and in our tests on four magnetic dioxides of actinides HSE06 missed the measured gap by 0.3 eV on average.", "Coordinates of k are in the reciprocal axes of the conventional cell.", "The remaining notes are on the crystal's structure and ground state.", "The ground state's moments on uranium are the spins alone, without the orbital moments that spin–orbit coupling brings. The real moments on uranium, and their order, may be quite different, or they may vanish.", "In our tests on UO₂, CeO₂ and CeF₃, the gap in r²SCAN+U was about 1 to 3 eV too narrow (against the measured gaps in Chen and Kaltsoyannis, J. Phys. Chem. C 126, 11426, 2022; Lukens et al., Chemical Science, 2023; and Itoh et al., Journal of Luminescence, 2009).", "With spin–orbit coupling a gap in r²SCAN+U is usually too narrow, so it needn't be nearer the real one than the gap without.", "r²SCAN+U can choose the wrong magnetic order, or give one to a crystal that really has none."], "caution": "The crystal's structure or ground state is in some doubt; see the notes after the results.", "structure": {"cell": {"a": 7.821, "b": 10.147, "c": 11.07}, "sites": [["U", "4a", 0, 0, 0.25], ["Zr", "8j", 0.1319, 0.3197, 0], ["F", "4d", 0.5, 0, 0], ["F", "8j", 0.1303, 0.7202, 0], ["F", "16k", 0.1032, 0.1875, 0.1365], ["F", "16k", 0.2372, 0.0763, 0.3719]], "relaxed_in": "r²SCAN+U (U = 1 eV on uranium)", "starting_structure": "a calculated one from the Alexandria database"}, "values": {"refractive_index_at_long_wavelengths": 1.6, "electronic_permittivity": 2.55, "refractive_index_at_589_nm": 1.79, "refractive_index_at_589_nm_by_polarisation": {"along a": 1.75, "along b": 1.89, "along c": 1.73}, "birefringence_at_long_wavelengths": 0.033, "birefringence_at_589_nm": 0.157, "abbe_number": null, "onset_of_direct_absorption_at_1_per_μm_eV": 2.08, "onset_above_band_gap_eV": 0.05, "onset_of_direct_absorption_at_10_per_μm_eV": 2.48, "direct_absorption_at_589_nm_per_μm": 1.4, "efficiency_of_an_ideal_solar_cell_0.5_μm_thick_by_direct_absorption_percent": 18.1}, "ground_state": {"method": "r²SCAN+U", "program": "dft", "energy_above_hull_meV_per_atom": 13, "magnetic_order": "antiferromagnetic", "kind_of_order_is_decided_in_this_method": false}, "notes_on_the_results": {"notes": ["Every transition is moved up by 0.78 eV, which makes the least direct gap 2.04 eV, as in HSE06. That is also its band gap, to within 0.02 eV.", "The transition across r²SCAN+U's least direct gap, at the zone-boundary point k = (0, 0, 1), is weak: its Kane energy 2|p|²/m is 0.02 eV, as a mean over polarisations (0.00 along a, 0.00 along b and 0.06 along c). That is summed over the 2 transitions within about 0.03 eV of the lowest. No transition at that point up to 3.0 eV higher has a mean Kane energy of 1 eV.", "Some polarisation reaches 1 per μm at 2.04 eV, and at 2.13 eV all of them do, a spread of 0.10 eV. By axis, it is first reached at 2.13 eV along a, 2.11 eV along b and 2.04 eV along c.", "Up to 9 eV, the mean ε₂, smoothed by 0.1 eV, has peaks of 1.0 at 2.5 eV, 0.20 at 5.0 eV and 0.23 at 7.2 eV.", "Light of 589 nm lies above the direct gap, so the index there is the real part of a complex one, which we haven't tested and which can change fast with the wavelength. The mean index doesn't rise from 656 nm to 486, where it is 1.69 and 1.41, so it has no Abbe number.", "Sunlight (AM1.5G) offers 14.0 mA/cm² above the band gap of 2.03 eV, of which a film 500 nm thick on a mirror, with no reflection at its front, absorbs 11.4. With only the radiative loss of a perfect absorber with that gap, a film's efficiency would be 18.1%.", "The remaining notes are on the crystal's structure and ground state.", "The magnetic order is undecided, since the lowest states are too close to rank with confidence."]}, "run_times": {"this_property": ["HSE06 single point with band energies (28 atoms, 3×3×3 k-mesh, bands at 5 k-points, spin-polarised): 11 min on 16 vCPUs (Intel Xeon).", "HSE06 single point with band energies (28 atoms, 3×3×3 k-mesh, bands at 5 k-points, spin-polarised): 6.3 min on 32 vCPUs (Intel Xeon).", "PBEsol+U single point, 2 runs (28 atoms, 2×2×2 k-mesh, spin-polarised): 42 to 81 s each on 4 vCPUs (Intel Xeon).", "PBEsol+U search for the lowest filling of the orbitals (28 atoms, 2×2×2 k-mesh, spin-polarised, light settings): 12 min on 4 vCPUs (Intel Xeon).", "r²SCAN+U single point with independent-particle optics, 2 runs (28 atoms, 96 k-points, spin-polarised): 2.5 min (1 k-point for the optics, 81 empty bands) and 40 min (135 empty bands, k·p interpolation between the k-points) on 16 vCPUs (Intel Xeon).", "Together these used 19 vCPU-hours."]}}